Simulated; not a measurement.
{"title": "Selective deposition: a molecule's loss from a full layer of HCOOH [formic acid] on bare W(110), by heat", "notation": "A star marks what is bound to the surface. Where an atom or a bond is called the face's, it may be the layer's.", "scope": "Only a few sorts of loss were searched, and “the by-product” is whatever leaves the layer. The molecule's going back as it came isn't among them. What a scission leaves on the metal wasn't followed further. No other isomer of what leaves was searched.", "series": [{"series": "Selective deposition: a molecule's loss from a layer of HCOOH [formic acid] on each surface, by heat", "what_changes": "the surface"}, {"series": "Selective deposition: a molecule's loss from a layer of each inhibitor on bare W(110), by heat", "what_changes": "the inhibitor"}], "method": {"slab": "The slab was cut from the bulk crystal, with 4 atomic layers. The lowest 2 are held at the bulk's places. Its pattern was then repeated in a wider cell. It carries a layer of CHO₂ from HCOOH, held by O–W bonds (HCOOH → CHO₂* + ½ H₂), with 11 in the cell, or 7.4 per nm². Learned potentials proposed that packing, and it's full by our own criterion. For each sort of loss up to three molecules were tried, from the half that the potential finds better held (or the nearest pairs, for a disulfide), and the easiest is given. A weaker one may go sooner, and the last ones later. For this record DFT relaxed all but the 42 held atoms of the slab's 128 (W₈₄C₁₁H₁₁O₂₂), in a periodic cell of 12.94 by 12.94 Å at 118° (1.48 nm²) that is 27.5 Å high.", "dft": "Plane-wave PAW DFT, with a cutoff of 540 eV (around which the plane waves fade out), a 2×2 mesh of k-points shifted from Γ by 0.5 and 0.5 of a step, Gaussian smearing of 0.2 eV and a dipole correction. Each gas is one molecule in a box, at the same cutoff. Structures were converged on r²SCAN+rVV10's own forces, to 0.03 eV/Å unless a doubt says otherwise, by our optimiser, in which a learned potential only chooses the next point. Each energy is then a single point with a search for lower electronic states, magnetic ones included. The values in optB88-vdW, rev-vdW-DF2 and RPBE are such single points on r²SCAN+rVV10's structures, and not those methods' own minima or saddles. RPBE has no dispersion term, so can put a state that dispersion binds, as it does a large adsorbed molecule, far too high.", "search_for_reactions": "The sorts of reaction were chosen by rule, from the molecule's groups and the face's sites. Each was searched with the potential PET-MAD (PET-MAD-S 1.6, learned from r²SCAN without spin), with D3(BJ) added, from many conformers at a few sites of each kind, by climbing from half-made bonds and by driving them. DFT followed the likeliest paths of the likeliest sorts, going by their tops and by how firmly their products are held. A product is its own path's, and a lower one may lie at another site. A saddle has a negative curvature in DFT, and was followed down on both sides. No barrier was searched for between the layer and a path's own start. A lower path, or another reaction altogether, may exist.", "warnings": "The optimiser's points go through the program's interface for dynamics, which can warn of a trajectory's energy whenever the search jumps to an unrelated structure. A real change of electronic state at a given structure shows against its single point, and is then listed as a doubt.", "states": "All of these are r²SCAN+rVV10's, unless a key names another method. An atom's number is its place in the cell, and a bonded neighbour is any atom within about 1.3 times the sum of the covalent radii, which at a saddle can be a mere contact. Energies count from the surface before the step, with any arriving gas far away. An imaginary wavenumber is from DFT's curvature along a direction that the optimiser's model gave, so its size is a lower limit. Where a molecule has no bound empty level, its LUMO is a state of its box. The dipole is the whole cell's, and is positive where its positive end is on top. Lists of vibrations hold the other atoms still, and so can give a smaller imaginary one. Positions are those of the molecule and the atoms that hold it, with the vacuum along +z."}, "known_errors": ["This method's transition states missed our check against measurements: r²SCAN+rVV10 put 18 of 19, mostly of small molecules on silicon and metals, lower against the gas than experiments do, and was off by 0.38 eV on average (76% of their mean size, or 3.7 decades in a rate at 250 °C), and rev-vdW-DF2 by 0.30 eV (59%). A second check judged r²SCAN+rVV10's mean errors by pass marks that we fixed beforehand. Its measurements are mostly of small molecules, and its desorptions mostly of weakly bound ones, near 200 K. The 55 free-energy barriers to desorption from metals were 22% off, mostly too high, which passes, but is no better than guessing one value for all (rev-vdW-DF2 was 30% off, mostly too low, and misses). Without Au and Ag r²SCAN+rVV10's error is 32%, which would miss. The 31 on bare oxides and graphite were 18% off, which passes (rev-vdW-DF2 was 29% off, and misses). The 20 prefactors of desorption were 1.5 decades off, mostly too high, which only just passes, but is no better than guessing one value for all. The 16 free-energy barriers to a first reaction on metals were 26% off, mostly too low, which misses (rev-vdW-DF2 was 26% off, mostly too low, and misses). The 14 free-energy barriers to a layer's decomposition on metals were 51% off, mostly too high, which misses, and is no better than guessing one value for all (rev-vdW-DF2 was 50% off, and misses). The worst was four times too high, in a perfect layer that left its fragments no free site, and 3 more layers gave no value. The 10 chances that a precursor reacts at a collision were 4.2 decades off, too high in 8, which misses, and is no better than guessing one value for all (rev-vdW-DF2 was 4.0 decades off, too high in 8, and misses). About half of those references are our estimates from the dose that saturates a face, whereas the calculation is for its best site. The 12 chances that H₂ or CH₄ reacts at a collision with a metal were 1.6 decades off, too high in 12, which passes (rev-vdW-DF2 was 1.0 decades off, too high in 10, and passes). The 43 full layers' densities were 27% off, which misses. On metals the outcome was right for 42 of 43 molecules that react on heating, and 18 of 27 that leave whole, which misses. Another 5 of its slowest cases hadn't ended. No rate was checked for a precursor of Mo, Ru or Hf, on a native oxide, or for any precursor on a layer.", "Outside the rates, energies are electronic ones, extrapolated to no smearing, with no zero-point, thermal or entropy terms and no spin–orbit coupling. They hold for this slab and coverage, and the slab's size wasn't varied for this case.", "The layer is one small, perfect patch, and its neighbours' rearranging adds noise to every energy. A molecule beside a gap, a step or an earlier loss may go much sooner. One that has made further bonds to the face or to its neighbours, which this layer leaves out, may go much later.", "These are calculated steps on ideal slabs, and no forecast of whether or where a film grows, even where the methods agree. A rule that we built on such steps called 22 of 50 published cases of selective deposition rightly (44%), where always saying “no selectivity” gets 25."], "doubts": ["Some of these results are doubtful; see the notes after them."], "reactions": [{"sort": "C–H scission", "equation": "CHO₂* → H* + CO₂", "reacting_bonds": {"where_the_path's_search_began": "with the H brought to a W atom bonded to one O and ten W, for the second molecule that was tried", "bonds_to_break": ["C86–H88"], "pairs_that_the_search_drew_together": ["H88–W83"], "bonds_free_to_break_or_stay": ["O85–W79", "O87–W83"]}, "outcome": "One saddle was found on the path.", "doubts": ["Some of these results are doubtful; see the notes after them."], "values": [{"quantity": "energy of the highest saddle, from the surface before it", "eV": {"optB88-vdW": 1.61, "rev-vdW-DF2": 1.52, "RPBE": 1.48}}, {"quantity": "reaction energy with all the products on the surface, from the surface before it"}, {"quantity": "reaction energy with the by-product in the gas, from the surface before it"}, {"quantity": "desorption energy of the by-product, which includes the surface's relaxation afterwards, with no barrier searched for"}], "states": [{"state": "the path's start", "is": "a minimum", "energy_eV": 1.17, "lengths_Å": {"C86–H88": 1.16, "H88–W83": 2.19, "O85–W79": 2.04, "O87–W83": 4.17}}, {"state": "the saddle", "is": "a saddle", "lengths_Å": {"C86–H88": 1.48, "H88–W83": 1.78, "O85–W79": 2.05, "O87–W83": 3.18}, "imaginary_wavenumber_per_cm": 549, "bonded_neighbours_Å": {"W79": "O85 2.05, 10 W at 2.69 to 3.19", "W83": "H88 1.78, C86 2.38, 10 W at 2.71 to 3.21", "O85": "C86 1.31, W79 2.05", "C86": "O87 1.20, O85 1.31, W83 2.38", "O87": "C86 1.20", "H88": "W83 1.78"}, "bader_charges_e": {"W79": 0.43, "W83": 0.23, "O85": -1.19, "C86": 1.57, "O87": -1.18, "H88": -0.18}, "work_function_eV": 4.01, "dipole_e_Å": 0.83}, {"state": "the path's end", "is": "a minimum", "lengths_Å": {"C86–H88": 2.66, "H88–W83": 1.94, "O85–W79": 2.2, "O87–W83": 2.24}, "bonded_neighbours_Å": {"W79": "O85 2.20, C86 2.22, 10 W at 2.70 to 3.20", "W83": "H88 1.94, C86 2.22, O87 2.24, 10 W at 2.69 to 3.27", "O85": "C86 1.25, W79 2.20", "C86": "O87 1.25, O85 1.25, W79 2.22, W83 2.22", "O87": "C86 1.25, W83 2.24", "H88": "W78 1.89, W66 1.90, W83 1.94"}, "bader_charges_e": {"W79": 0.42, "W83": 0.52, "O85": -1.17, "C86": 1.34, "O87": -1.17, "H88": -0.44}, "work_function_eV": 3.84, "dipole_e_Å": 0.97, "other_bonds_since_the_reactants": "W66–H88, W78–H88, W79–C86 and W83–C86 formed"}, {"state": "the surface after the step", "is": "a minimum", "lengths_Å": {"H88–W83": 1.92}, "bonded_neighbours_Å": {"W79": "10 W at 2.62 to 3.15", "W83": "H88 1.92, 10 W at 2.64 to 3.25", "H88": "W78 1.90, W83 1.92, W66 2.01"}, "bader_charges_e": {"W79": 0.01, "W83": 0.12, "H88": -0.45}, "work_function_eV": 3.75, "dipole_e_Å": 1.05, "other_bonds_since_the_reactants": "W66–H88 and W78–H88 formed"}, {"state": "the leaving gas", "is": "a molecule of CO₂", "bonded_neighbours_Å": {"O85": "C86 1.16", "C86": "O85 1.16, O87 1.16", "O87": "C86 1.16"}, "bader_charges_e": {"O85": -1.17, "C86": 2.34, "O87": -1.17}, "homo_lumo_gap_eV": {"r²SCAN+rVV10": 9.0}}], "vibrations_at_its_top": {"method": "r²SCAN+rVV10, harmonic, with imaginary wavenumbers written as negative", "moving_atoms": "CHO2W", "zero_point_energy_less_the_reactants_eV": -0.18, "wavenumbers_per_cm": [1845, 1695, 1037, 806, 749, 625, 346, 243, 213, 177, 143, 138, 124, 107, -553]}, "positions_Å": {"the saddle": "W79 7.13 8.71 12.67; W83 9.66 9.85 12.67; O85 7.52 8.85 14.68; C86 8.65 9.48 14.80; O87 9.08 10.02 15.78; H88 9.71 8.75 14.07", "the surface after the step": "W66 12.40 8.17 12.72; W78 9.82 7.09 12.72; W79 7.15 8.73 12.56; W83 9.64 9.88 12.58; H88 10.64 8.58 13.59"}, "notes_on_the_results": {"doubts": ["The path's start lies 1.17 eV above the surface before the step. No path up to it was converged, so a higher saddle may lie there."]}}, {"sort": "C–O scission", "equation": "CHO₂* → CHO* + O*", "reacting_bonds": {"where_the_path's_search_began": "with the C brought to a W atom bonded to one O and ten W, for the second molecule that was tried", "bonds_to_break": ["C86–O85"], "pairs_that_the_search_drew_together": ["C86–W83"]}, "outcome": "One saddle was found on the path.", "doubts": ["Some of these results are doubtful; see the notes after them."], "values": [{"quantity": "energy of the highest saddle, from the surface before it", "eV": {"optB88-vdW": 1.67, "rev-vdW-DF2": 1.63, "RPBE": 1.77}}, {"quantity": "reaction energy with all the products on the surface, from the surface before it"}], "states": [{"state": "the saddle", "is": "a saddle", "lengths_Å": {"C86–O85": 1.98, "C86–W83": 2.17}, "imaginary_wavenumber_per_cm": 268, "bonded_neighbours_Å": {"W83": "O87 2.15, C86 2.17, 10 W at 2.71 to 3.22", "O85": "W79 1.78", "C86": "H88 1.08, O87 1.25, W83 2.17, W79 2.56"}, "bader_charges_e": {"W83": 0.41, "O85": -0.89, "C86": 0.58}, "work_function_eV": 3.8, "dipole_e_Å": 1.0}, {"state": "the path's end", "is": "a minimum", "lengths_Å": {"C86–O85": 2.36, "C86–W83": 2.11}, "bonded_neighbours_Å": {"W83": "C86 2.11, O87 2.20, 10 W at 2.72 to 3.20", "O85": "W79 1.74", "C86": "H88 1.08, O87 1.23, W83 2.11"}, "bader_charges_e": {"W83": 0.38, "O85": -0.9, "C86": 0.57}, "work_function_eV": 3.8, "dipole_e_Å": 1.0}], "notes_on_the_results": {"doubts": ["The path's start lies 0.89 eV above the surface before the step. No path up to it was converged, so a higher saddle may lie there."]}}], "notes_on_the_results": {"doubts": ["The layer is crowded, in that its weakest molecule gains 0.9 eV less than a lone one in r²SCAN+rVV10. Any one molecule's loss can relieve that, so a fast loss may only thin the layer.", "In CHO₂* → CHO* + O* nothing was followed to the gas. Its products lie where the path ended, which may be far above their lowest places. So the molecule may decompose nearly as fast as it crosses that top."]}, "run_times": ["r²SCAN+rVV10 relaxation, with the learned potential PET-MAD choosing the steps, 2 runs (125 to 128 atoms): 157 to 375 s each on 16 vCPUs (AMD EPYC).", "r²SCAN+rVV10 single point, with a search for lower electronic states, 8 runs (125 to 128 atoms): 889 to 1,747 s each on 16 vCPUs (AMD EPYC, Intel Xeon).", "search for the step's paths with the learned potential PET-MAD and D3(BJ), 2 runs (128 atoms): 1,850 to 4,244 s each on 32 vCPUs (AMD EPYC).", "r²SCAN+rVV10 search for saddles and their ends in the DFT code, with the learned potential PET-MAD choosing the steps, 2 runs (128 atoms): 3,950 to 7,526 s each on 16 vCPUs (Intel Xeon).", "rev-vdW-DF2 single point, with a search for lower electronic states (128 atoms): 633 s on 16 vCPUs (AMD EPYC).", "optB88-vdW single point, with a search for lower electronic states (128 atoms): 828 s on 16 vCPUs (Intel Xeon).", "RPBE single point, with a search for lower electronic states (128 atoms): 1,083 s on 16 vCPUs (Intel Xeon).", "rev-vdW-DF2 single points on 2 structures in the DFT code, with a search for lower electronic states (128 atoms): 1,337 s on 16 vCPUs (AMD EPYC).", "optB88-vdW single points on 2 structures in the DFT code, with a search for lower electronic states (128 atoms): 827 s on 16 vCPUs (AMD EPYC).", "RPBE single points on 2 structures in the DFT code, with a search for lower electronic states (128 atoms): 1,036 s on 16 vCPUs (AMD EPYC).", "r²SCAN+rVV10 relaxation of a molecule in the DFT code, with the learned potential PET-MAD choosing the steps (3 atoms): 26 s on 8 vCPUs (Intel Xeon).", "r²SCAN+rVV10 single point of a molecule in the DFT code, with a search for lower electronic states (3 atoms): 135 s on 8 vCPUs (Intel Xeon).", "rev-vdW-DF2 single point of a molecule in the DFT code, with a search for lower electronic states (3 atoms): 123 s on 8 vCPUs (Intel Xeon).", "optB88-vdW single point of a molecule in the DFT code, with a search for lower electronic states (3 atoms): 95 s on 8 vCPUs (Intel Xeon).", "RPBE single point of a molecule in the DFT code, with a search for lower electronic states (3 atoms): 27 s on 8 vCPUs (Intel Xeon).", "rev-vdW-DF2 single points on 3 structures in the DFT code, with a search for lower electronic states (128 atoms): 1,844 s on 16 vCPUs (Intel Xeon).", "optB88-vdW single points on 3 structures in the DFT code, with a search for lower electronic states (128 atoms): 1,575 s on 16 vCPUs (AMD EPYC).", "RPBE single points on 3 structures in the DFT code, with a search for lower electronic states (128 atoms): 1,344 s on 16 vCPUs (AMD EPYC).", "r²SCAN+rVV10 force constants by finite differences in the DFT code, 6 runs (125 to 128 atoms): 287 to 3,924 s each on 16 vCPUs (AMD EPYC, Intel Xeon).", "r²SCAN+rVV10 force constants by finite differences in the DFT code (3 atoms): 48 s on 8 vCPUs (AMD EPYC)."]}